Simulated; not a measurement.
{"formula": "MnPSe3", "space_group": "R-3", "property": "relaxed structure and ground state", "method": {"name": "PBEsol", "program": "dft", "in_general": "The crystal is relaxed with density functional theory in a plane-wave PAW code, using PBEsol, a GGA functional, with spin. DFT starts from a learned potential's guess (PET-MAD or PET-OMat) where that lies near the starting structure, and from the starting structure too where the guess goes far. A few collinear magnetic orders are tried wherever a moment survives, and the relaxation keeps the starting symmetry unless such an order lowers it. All this is at 0 K, for perfectly ordered crystals, without zero-point energy, spin–orbit coupling, a Hubbard U or long-range dispersion forces."}, "caution": "Some of these results are doubtful; see the notes after them.", "structure": {"cell": {"a": 6.27, "c": 20.085}, "sites": [["Mn", "6c", 0, 0, 0.1671], ["P", "6c", 0, 0, 0.4448], ["Se", "18f", -0.0078, 0.3271, 0.2497]], "relaxed_in": "PBEsol", "starting_structure": "a calculated one from the Materials Project", "before_relaxation": {"space_group": "R-3", "cell": {"a": 6.4, "c": 20.716}, "sites": [["Mn", "6c", 0, 0, 0.1676], ["P", "6c", 0, 0, 0.4464], ["Se", "18f", 0.0017, 0.3378, 0.2488]]}}, "values": {"volume_Å3_per_atom": 22.79, "density_g_per_cm3": 4.7, "formation_energy_eV_per_atom": -0.206, "band_gap_eV": 0.69, "least_direct_gap_eV": 0.88, "magnetic_order": "antiferromagnetic", "net_spin_moment_μB_per_formula_unit": 0.0, "largest_atomic_spin_moment_μB": 4.08}, "notes_on_the_results": {"notes": ["Relaxed MnPSe₃: space group R-3, 10 atoms in the primitive cell, 22.79 Å³ per atom, 4.70 g/cm³", "Neighbours: Mn has 6 Se at 2.66 Å [MnSe₆ octahedron, angles 84 to 96°]. P has 3 Se at 2.21 Å and 1 P at 2.22 Å. Se has 1 P at 2.21 Å and 2 Mn at 2.66 Å. The shortest Mn–Mn distance is 3.62 Å.", "The strongest bonds, judged by their lengths, form layers, and the shortest contact between those is Se–Se at 3.94 Å.", "Formation energy: −0.206 eV per atom, from α-Mn (space group I-43m, taken as ferrimagnetic, unlike the real metal), black P (space group Cmce; measured enthalpies usually start from red P or else from white P, which lies higher) and trigonal Se (space group P3_121).", "Magnetism: undecided, since the states that were compared may fill their orbitals differently. The results here are for the one that ends lowest, which is antiferromagnetic, with no net moment. Spins are opposed in all of the Mn–Mn pairs at 3.62 Å. The spins form alternating (101) layers, 1.8 to 3.5 Å apart. The moments within atomic spheres, whose radii are about 0.4 of each atom's shortest bond and so grow with it, are Mn ±4.08 μB.", "This is the lowest state found from 12 collinear starts. On the structure relaxed from parallel spins, rougher runs with fewer k-points give the states these energies in meV per Mn, by the share of Mn–Mn pairs that are opposed: this order (all at 3.59 Å and all at 6.65 Å), −46; all at 3.59 Å and none at 6.65 Å, −45; 1/3 at 3.59 Å and all at 6.65 Å, −10.7; 1/3 at 3.59 Å and none at 6.65 Å, −9.6; parallel, 0. With each relaxed and with the full k-points, this state lies 75 meV per Mn below parallel spins. The list leaves out further states, from −3.0 up. In the list, the state at 0 is a metal.", "The starting symmetry leaves electrons in a partly filled degenerate level, which this order's lower symmetry splits. Parallel spins weren't found with it split alike, so the difference between the two isn't a coupling of spins alone, and isn't counted as one.", "Band gap (PBEsol): 0.69 eV, indirect, from a point near k = (0.26, −0.13, 0.28) to a point near k = (0.34, 0.3, 0.11). The least direct gap is 0.88 eV, at a point near k = (0.54, −0.24, 0.55). Here k is in the reciprocal axes of the conventional cell."]}, "run_times": {"this_calculation": ["PBEsol single point, 9 runs (10 atoms, spin-polarised): from 6 s (50 k-points) to 14 s (196 k-points, light settings) on 4 vCPUs (AMD EPYC), summing to 97 s.", "PBEsol single point, 6 runs (20 atoms, spin-polarised, light settings): from 6 s (98 k-points) to 42 s (100 k-points) on 16 vCPUs, summing to 2.2 min.", "PBEsol relaxation, 5 runs (10 atoms, spin-polarised): from 6 s (196 k-points, 2 steps) to 28 s (448 k-points, 10 steps) on 16 vCPUs, summing to 85 s.", "PBEsol single point with band energies, 2 runs (10 atoms, 196 k-points, spin-polarised): 17 s (bands at 45 k-points) and 26 s (bands at 114 k-points) on 16 vCPUs (AMD EPYC).", "PBEsol single point with band energies (10 atoms, 196 k-points, bands at 30 k-points, spin-polarised): 26 s on 4 vCPUs (AMD EPYC).", "Together these used 78 vCPU-minutes."]}}